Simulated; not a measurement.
{"material": "Pa-3 PdSb₂(100) on I4₁/amd Zr₉S₂(001)", "family": "joints between two conductors", "design": {"substrate": "Zr9S2", "film": "PdSb2", "fit": 1}, "method": "One abrupt interface between two stoichiometric slabs in vacuum, at 0 K, with the film strained to the substrate. Indices are on the axes of each space group's standard setting. Each crystal was relaxed beforehand in r²SCAN+rVV10 in VASP. The learned potential PET-MAD ranked its faces and endings, and with D3 chose the arrangement, and but for magnetic metals and some other magnets set the film's thinning and inner displacements and each slab's far face, which DFT holds as they are. r²SCAN+rVV10 in our DFT code (PAW, 480 eV, dipole correction) relaxed up to 6 Å on each side of the interface, and the same atoms of each slab alone, for up to three pairs of endings. The values are those of the pair with the highest work of separation less the cost of its two cuts, which is the potential's less what the bare slabs gain in DFT.", "check_against_measurements": {"summary": "The works were compared with published values for 30 pairs. The 6 pairs of solid elements, whose values rest on estimated surface energies, were 0.27 J/m² off (root mean square), but the 24 of a metal on a carbide, nitride or boride, mostly measured as liquid drops and then raised by 28% (the median by which the solid metals' calculated surface energies exceed their liquids' measured surface tensions), were 1.3 J/m² too high on average, and their differences hardly beat predicting none (1.15 against 1.26 J/m²). The work functions of 41 faces, nearly all of elements, were 0.31 eV off, and 0.11 eV too low on average. Works between other compounds, and the distance, are unchecked. About a fifth of the library was added after this comparison: most of its magnets, ordered alloys and semimetals, every crystal of over 24 atoms, and those with Pr, Nd or a noble gas.", "properties": {"work of separation": {"bar": "missed, with an error in a change of 1.18 J/m², against a bar of 0.45 and 1.44 for predicting no change", "least_change_taken_as_resolved": "1.45 J/m²"}, "contact potential": {"bar": "missed, with an error in a change of 0.41 eV, against a bar of 0.30 and 0.82 for predicting no change", "least_change_taken_as_resolved": "0.45 eV"}}}, "warnings": ["Only those faces of Zr₉S₂ that have small cells were tried, so it may have one of lower energy.", "Nothing tests how far the two crystals would react in time, or whether this interface could be grown. Other faces, endings or oxygen contents can give very different values."], "caution": "Some of these results are doubtful; see the notes after them.", "substrate": {"formula": "Zr9S2", "space_group": "I4_1/amd", "lattice_lengths_A": [9.785, 9.785, 19.189], "face": "(001)", "cells_in_the_ending": 1, "outer_planes_before_relaxing": "Zr₂, Zr₅ at 0.9 Å, Zr at 1.2 Å, Zr₂ at 2.0 Å", "on_the_relaxed_bare_face": "each element's outermost atom lies at a depth of 0.0 Å for Zr and 3.2 Å for S", "bare_work_function_eV": 3.65}, "film": {"formula": "PdSb2", "space_group": "Pa-3", "lattice_lengths_A": [6.495, 6.495, 6.495], "face": "(100)", "cells_in_the_ending": 1, "outer_planes_before_relaxing": "Sb₂, Pd₂ at 0.8 Å, Sb₂ at 1.6 Å", "on_the_relaxed_bare_face": "each element's outermost atom lies at a depth of 0.0 Å for Sb and 1.2 Å for Pd", "note": "The lattice lengths are the unstrained crystal's, and the bare levels the strained film's.", "bare_work_function_eV": 4.89}, "fit": "5 cells of PdSb₂(100) on 2 of Zr₉S₂(001), with [02-1] along [110], in 191.5 Å² and 252 atoms; the film is strained by −4.7% and −4.7% in the plane and +4.6% along its normal", "values": {"work_of_separation_J_per_m2": 3.5, "shortest_distance_across_A": 2.73, "contact_potential_eV": 1.24}, "standard_errors": {}, "definitions": {"work_of_separation_J_per_m2": "The energy to part the interface into two relaxed slabs, with the film still strained.", "shortest_distance_across_A": "The shortest distance between an atom of the substrate and one of the film.", "contact_potential_eV": "The film's work function less the substrate's, on the bare faces that join."}, "search": ["the learned potential PET-MAD, with D3's dispersion, relaxed 32 placings of 2 pairs of endings, and has a work of separation of 3.53 J/m² for this one", "Zr₉S₂ ends, before relaxing and in one cell of its face, in Zr₂, Zr₅ at 0.9 Å, Zr at 1.2 Å, Zr₂ at 2.0 Å", "PdSb₂ ends, before relaxing and in one cell of its face, in Sb₂, Pd₂ at 0.8 Å, Sb₂ at 1.6 Å"], "other_endings": [], "bonding": "shortest distance across 2.73 Å (Pd–Zr, the film's atom first); contacts within 1.17 times their covalent radii and 0.7 Å of both atoms' shortest: Pd–Zr 10.4 per nm² at 2.73–3.58 Å, Sb–Zr 34.5 per nm² at 2.78–3.54 Å", "structure": {"cell_A": [[9.785, 9.785, 0.0], [-9.785, 9.785, 0.0], [0.0, 0.0, 40.32]], "symbols": "Zr Zr Zr Zr S S S S Zr Zr Zr Zr Zr Zr Zr Zr Zr Zr Zr Zr Zr Zr Zr Zr Zr Zr S S S S Zr Zr Zr Zr Zr Zr Zr Zr Zr Zr Zr Zr Zr Zr Zr Zr Zr Zr S S S S Zr Zr Zr Zr Zr Zr Zr Zr Zr Zr Zr Zr Zr Zr Zr Zr Zr Zr S S S S Zr Zr Zr Zr Zr Zr Zr Zr Zr Zr Zr Zr Zr Zr Zr Zr Zr Zr S S S S Zr Zr Zr Zr Zr Zr Zr Zr Zr Zr Zr Zr Zr Zr Zr Zr Zr Zr S S S S Zr Zr Zr Zr Zr Zr Zr Zr Zr Zr Zr Zr Zr Zr Sb Sb Pd Pd Sb Sb Sb Sb Pd Pd Sb Sb Sb Sb Pd Pd Sb Sb Sb Sb Pd Pd Sb Sb Sb Sb Pd Pd Sb Sb Sb Sb Pd Pd Sb Sb Sb Sb Pd Pd Sb Sb Sb Sb Pd Pd Sb Sb Sb Sb Pd Pd Sb Sb Sb Sb Pd Pd Sb Sb Sb Sb Pd Pd Sb Sb Sb Sb Pd Pd Sb Sb Sb Sb Pd Pd Sb Sb Sb Sb Pd Pd Sb Sb Sb Sb Pd Pd Sb Sb Sb Sb Pd Pd Sb Sb Sb Sb Pd Pd Sb Sb Sb Sb Pd Pd Sb Sb Sb Sb Pd Pd Sb Sb Sb Sb Pd Pd Sb Sb", "substrate_atoms": 132, "positions_from_the_learned_potential_A": [[-1.37, 14.68, 6.89], [1.37, 4.89, 6.89], [-0.0, 1.94, 7.15], [-0.0, 7.86, 7.15], [7.19, 7.24, 7.08], [-2.59, 12.34, 7.08], [-7.2, 12.33, 7.08], [2.59, 7.24, 7.08], [2.44, 9.79, 7.74], [7.34, 9.79, 7.74], [4.89, 7.91, 8.35], [-4.89, 11.66, 8.35], [-3.49, 14.68, 8.77], [3.49, 4.89, 8.77], [-0.0, 4.89, 9.6], [-1.84, 12.27, 9.65], [1.84, 2.49, 9.65], [1.84, 7.3, 9.65], [-1.84, 17.09, 9.65], [-9.78, 9.78, 9.63], [3.48, 9.79, 10.63], [6.3, 9.78, 10.63], [4.89, 6.58, 11.02], [-4.89, 13.0, 11.02], [-2.15, 14.68, 11.75], [2.15, 4.89, 11.75], [2.66, 7.55, 12.1], [-7.12, 12.02, 12.1], [-2.66, 12.02, 12.1], [7.12, 7.55, 12.1], [-0.0, 12.53, 12.44], [-0.0, 16.83, 12.44], [-8.11, 9.78, 13.15], [-1.68, 9.78, 13.15], [4.89, 8.35, 13.52], [-4.89, 11.22, 13.52], [4.89, 4.89, 14.32], [-2.45, 12.93, 14.5], [-2.45, 16.42, 14.5], [2.45, 6.64, 14.5], [2.45, 3.15, 14.5], [0.0, 4.89, 14.67], [-0.02, 11.19, 15.46], [-0.0, 18.18, 15.46], [-6.57, 9.77, 15.82], [-3.22, 9.78, 15.84], [4.93, 7.09, 16.57], [-4.87, 12.44, 16.63], [-7.56, 11.99, 16.85], [2.26, 7.55, 16.85], [7.51, 7.58, 16.96], [-2.23, 11.98, 16.96], [-2.68, 14.66, 17.23], [2.76, 4.87, 17.15], [0.05, 13.18, 17.66], [0.02, 16.15, 17.54], [-8.4, 9.74, 18.24], [-1.4, 9.79, 18.34], [5.01, 9.81, 18.79], [3.21, 7.32, 19.19], [6.65, 7.3, 19.47], [-2.95, 12.25, 19.47], [-6.74, 12.17, 19.25], [-4.84, 14.47, 19.21], [-1.26, 14.84, 20.18], [1.69, 4.88, 20.31], [-1.37, 4.89, 6.89], [1.37, 14.68, 6.89], [-0.0, 11.72, 7.15], [-0.0, 17.65, 7.15], [-2.59, 7.24, 7.08], [7.19, 12.34, 7.08], [2.59, 12.33, 7.08], [-7.2, 7.24, 7.08], [-7.34, 9.79, 7.74], [-2.45, 9.79, 7.74], [-4.9, 7.91, 8.35], [4.89, 11.66, 8.35], [-3.49, 4.89, 8.77], [3.49, 14.68, 8.77], [-0.0, 14.68, 9.6], [-1.84, 2.49, 9.65], [1.84, 12.27, 9.65], [1.84, 17.08, 9.65], [-1.84, 7.3, 9.65], [0.0, 9.78, 9.63], [-6.3, 9.79, 10.63], [-3.49, 9.78, 10.63], [-4.89, 6.58, 11.02], [4.89, 13.0, 11.02], [-2.15, 4.89, 11.75], [2.15, 14.68, 11.75], [-7.12, 7.55, 12.1], [2.66, 12.02, 12.1], [7.12, 12.02, 12.1], [-2.66, 7.55, 12.1], [-0.0, 2.74, 12.44], [-0.0, 7.04, 12.44], [1.68, 9.78, 13.15], [8.11, 9.78, 13.15], [-4.89, 8.35, 13.52], [4.89, 11.22, 13.52], [-4.89, 4.89, 14.32], [-2.45, 3.15, 14.5], [-2.45, 6.64, 14.5], [2.45, 16.42, 14.5], [2.45, 12.93, 14.5], [0.0, 14.68, 14.67], [-0.02, 1.4, 15.45], [-0.01, 8.39, 15.45], [3.25, 9.78, 15.83], [6.59, 9.79, 15.78], [-4.9, 7.14, 16.65], [4.89, 12.46, 16.53], [2.24, 12.0, 16.84], [-7.51, 7.53, 16.94], [-2.26, 7.58, 16.91], [7.49, 12.03, 16.94], [-2.85, 4.92, 17.31], [2.86, 14.67, 17.31], [-0.03, 3.44, 17.58], [-0.0, 6.37, 17.56], [1.39, 9.73, 18.14], [8.31, 9.82, 18.24], [-4.98, 9.81, 18.94], [-6.88, 7.3, 19.48], [-3.08, 7.47, 19.34], [6.69, 12.35, 19.41], [3.17, 12.16, 19.17], [-4.82, 5.2, 19.92], [-1.44, 5.03, 20.18], [1.79, 14.36, 20.6], [9.17, 9.18, 33.43], [5.78, 8.8, 33.43], [-0.16, 3.43, 32.24], [5.69, 11.17, 32.24], [8.21, 11.11, 31.55], [1.9, 1.97, 31.55], [0.75, 18.61, 29.89], [7.09, 8.27, 29.89], [-3.19, 4.39, 28.98], [8.56, 10.27, 28.98], [6.57, 11.71, 28.04], [0.24, 2.48, 28.03], [9.04, 9.23, 26.48], [5.62, 8.74, 26.5], [-0.27, 3.42, 25.65], [5.57, 11.28, 25.68], [7.99, 11.23, 24.77], [1.76, 1.98, 24.73], [-9.2, 9.26, 23.08], [-2.29, 16.93, 22.57], [-3.0, 3.89, 22.2], [-1.06, 1.52, 22.29], [6.95, 9.91, 20.96], [0.11, 2.16, 20.06], [-4.52, 7.22, 33.43], [1.86, 16.63, 33.43], [-4.07, 11.26, 32.24], [-8.01, 9.22, 32.24], [-5.49, 9.15, 31.55], [-2.02, 9.8, 31.55], [-3.17, 6.87, 29.89], [3.18, 16.1, 29.89], [-7.1, 12.22, 28.98], [-5.14, 8.31, 28.98], [-7.13, 9.75, 28.04], [-3.68, 10.3, 28.03], [-4.76, 7.47, 26.35], [1.83, 16.65, 26.58], [-4.15, 11.19, 25.58], [-8.05, 9.3, 25.53], [-5.58, 9.32, 24.32], [-2.2, 9.84, 24.51], [-3.02, 6.55, 22.27], [3.2, 15.99, 22.57], [2.05, 2.59, 22.14], [-5.07, 8.19, 21.68], [-7.11, 9.81, 21.07], [-3.01, 9.8, 21.06], [-2.57, 13.09, 33.43], [-5.97, 12.72, 33.43], [-2.12, 17.13, 32.24], [3.73, 5.3, 32.24], [-3.53, 15.02, 31.55], [-0.06, 15.67, 31.55], [-1.21, 12.74, 29.89], [-4.65, 12.19, 29.89], [4.64, 8.31, 28.98], [-3.19, 14.19, 28.98], [4.61, 5.84, 28.04], [-1.72, 16.17, 28.03], [-2.67, 13.13, 26.55], [-6.06, 12.64, 26.55], [-2.23, 17.01, 25.54], [3.66, 5.34, 25.62], [-3.7, 14.94, 24.64], [-0.09, 15.75, 24.75], [-0.91, 13.41, 22.77], [-5.06, 12.43, 21.69], [4.95, 8.55, 21.95], [-3.34, 14.43, 22.0], [4.29, 6.12, 21.55], [-0.08, 17.6, 19.99], [3.3, 11.13, 33.43], [-0.09, 10.76, 33.43], [3.76, 15.18, 32.24], [-0.18, 13.13, 32.24], [2.34, 13.06, 31.55], [5.81, 13.71, 31.55], [4.66, 10.78, 29.89], [1.22, 10.23, 29.89], [0.73, 16.14, 28.98], [2.68, 12.23, 28.98], [0.7, 13.66, 28.04], [4.15, 14.22, 28.03], [3.06, 11.3, 26.51], [-0.3, 10.74, 26.44], [3.67, 15.14, 25.48], [-0.25, 13.26, 25.55], [2.16, 13.18, 24.55], [5.7, 13.74, 24.65], [4.31, 10.63, 23.5], [0.99, 9.34, 23.05], [0.52, 16.47, 22.28], [1.96, 11.87, 22.25], [0.14, 11.8, 20.13], [4.47, 12.73, 21.59], [1.35, 5.26, 33.43], [-2.05, 4.89, 33.43], [1.8, 9.3, 32.24], [-2.14, 7.26, 32.24], [0.38, 7.19, 31.55], [3.85, 7.84, 31.55], [2.71, 4.91, 29.89], [-0.74, 4.36, 29.89], [-1.23, 10.27, 28.98], [0.73, 6.36, 28.98], [-1.26, 7.79, 28.04], [2.19, 8.35, 28.03], [1.26, 5.29, 26.66], [-2.25, 4.93, 26.52], [1.71, 9.2, 25.62], [-2.29, 7.39, 25.58], [0.14, 7.18, 24.93], [3.76, 7.83, 24.57], [2.46, 4.96, 23.31], [-0.48, 4.12, 22.98], [-1.01, 10.8, 22.33], [0.55, 6.64, 22.41], [0.05, 7.68, 20.07], [2.84, 9.72, 20.71]], "relaxed_positions_A": [[-1.37, 14.68, 6.89], [1.37, 4.89, 6.89], [-0.0, 1.94, 7.15], [-0.0, 7.86, 7.15], [7.19, 7.24, 7.08], [-2.59, 12.34, 7.08], [-7.2, 12.33, 7.08], [2.59, 7.24, 7.08], [2.44, 9.79, 7.74], [7.34, 9.79, 7.74], [4.89, 7.91, 8.35], [-4.89, 11.66, 8.35], [-3.49, 14.68, 8.77], [3.49, 4.89, 8.77], [-0.0, 4.89, 9.6], [-1.84, 12.27, 9.65], [1.84, 2.49, 9.65], [1.84, 7.3, 9.65], [-1.84, 17.09, 9.65], [-9.78, 9.78, 9.63], [3.48, 9.79, 10.63], [6.3, 9.78, 10.63], [4.89, 6.58, 11.02], [-4.89, 13.0, 11.02], [-2.15, 14.68, 11.75], [2.15, 4.89, 11.75], [2.66, 7.55, 12.1], [-7.12, 12.02, 12.1], [-2.66, 12.02, 12.1], [7.12, 7.55, 12.1], [0.0, 12.53, 12.44], [0.0, 16.83, 12.44], [-8.11, 9.78, 13.15], [-1.68, 9.78, 13.15], [4.89, 8.35, 13.52], [-4.89, 11.22, 13.52], [4.89, 4.89, 14.32], [-2.45, 12.93, 14.5], [-2.45, 16.42, 14.5], [2.45, 6.64, 14.5], [2.45, 3.15, 14.5], [0.0, 4.89, 14.67], [-0.02, 11.19, 15.45], [-0.01, 18.16, 15.45], [-6.59, 9.77, 15.83], [-3.2, 9.77, 15.82], [4.92, 7.09, 16.56], [-4.88, 12.46, 16.59], [-7.57, 11.98, 16.85], [2.25, 7.55, 16.84], [7.51, 7.58, 16.97], [-2.24, 11.98, 16.93], [-2.72, 14.66, 17.2], [2.78, 4.87, 17.15], [0.03, 13.17, 17.69], [0.03, 16.13, 17.6], [-8.41, 9.73, 18.28], [-1.43, 9.74, 18.31], [4.99, 9.82, 18.93], [3.21, 7.3, 19.16], [6.69, 7.3, 19.51], [-2.98, 12.24, 19.42], [-6.76, 12.18, 19.25], [-4.84, 14.5, 19.23], [-1.38, 14.79, 20.17], [1.68, 4.89, 20.3], [-1.37, 4.89, 6.89], [1.37, 14.68, 6.89], [-0.0, 11.72, 7.15], [-0.0, 17.65, 7.15], [-2.59, 7.24, 7.08], [7.19, 12.34, 7.08], [2.59, 12.33, 7.08], [-7.2, 7.24, 7.08], [-7.34, 9.79, 7.74], [-2.45, 9.79, 7.74], [-4.9, 7.91, 8.35], [4.89, 11.66, 8.35], [-3.49, 4.89, 8.77], [3.49, 14.68, 8.77], [-0.0, 14.68, 9.6], [-1.84, 2.49, 9.65], [1.84, 12.27, 9.65], [1.84, 17.08, 9.65], [-1.84, 7.3, 9.65], [0.0, 9.78, 9.63], [-6.3, 9.79, 10.63], [-3.49, 9.78, 10.63], [-4.89, 6.58, 11.02], [4.89, 13.0, 11.02], [-2.15, 4.89, 11.75], [2.15, 14.68, 11.75], [-7.12, 7.55, 12.1], [2.66, 12.02, 12.1], [7.12, 12.02, 12.1], [-2.66, 7.55, 12.1], [0.0, 2.74, 12.44], [0.0, 7.04, 12.44], [1.68, 9.78, 13.15], [8.11, 9.78, 13.15], [-4.89, 8.35, 13.52], [4.89, 11.22, 13.52], [-4.89, 4.89, 14.32], [-2.45, 3.15, 14.5], [-2.45, 6.64, 14.5], [2.45, 16.42, 14.5], [2.45, 12.93, 14.5], [0.0, 14.68, 14.67], [-0.02, 1.4, 15.45], [-0.01, 8.38, 15.44], [3.24, 9.78, 15.83], [6.61, 9.79, 15.78], [-4.88, 7.12, 16.65], [4.89, 12.48, 16.57], [2.22, 11.99, 16.84], [-7.51, 7.53, 16.92], [-2.24, 7.58, 16.89], [7.5, 12.01, 16.94], [-2.84, 4.91, 17.28], [2.86, 14.67, 17.28], [-0.04, 3.41, 17.65], [0.01, 6.37, 17.63], [1.38, 9.71, 18.18], [8.31, 9.78, 18.29], [-4.95, 9.82, 18.95], [-6.75, 7.36, 19.4], [-3.03, 7.41, 19.34], [6.65, 12.35, 19.4], [3.03, 12.13, 19.21], [-4.87, 5.16, 19.84], [-1.43, 4.99, 20.18], [1.65, 14.52, 20.44], [9.22, 9.2, 33.49], [5.82, 8.83, 33.49], [-0.11, 3.46, 32.3], [5.74, 11.2, 32.3], [8.26, 11.13, 31.61], [1.95, 2.0, 31.61], [0.8, 18.64, 29.95], [7.14, 8.3, 29.95], [-3.14, 4.42, 29.04], [8.6, 10.3, 29.04], [6.62, 11.73, 28.1], [0.29, 2.5, 28.09], [9.06, 9.26, 26.56], [5.62, 8.77, 26.54], [-0.27, 3.44, 25.72], [5.61, 11.3, 25.74], [8.02, 11.21, 24.84], [1.75, 2.02, 24.78], [-9.08, 9.21, 23.13], [-2.32, 17.0, 22.69], [-3.08, 3.85, 22.2], [-0.96, 1.47, 22.37], [6.97, 9.93, 21.04], [0.11, 2.13, 20.11], [-4.48, 7.25, 33.49], [1.91, 16.66, 33.49], [-4.02, 11.29, 32.3], [-7.96, 9.24, 32.3], [-5.44, 9.18, 31.61], [-1.97, 9.83, 31.61], [-3.12, 6.9, 29.95], [3.23, 16.13, 29.95], [-7.05, 12.25, 29.04], [-5.09, 8.34, 29.04], [-7.08, 9.78, 28.1], [-3.63, 10.33, 28.09], [-4.73, 7.55, 26.43], [1.84, 16.68, 26.64], [-4.14, 11.23, 25.67], [-8.03, 9.32, 25.6], [-5.57, 9.36, 24.38], [-2.21, 9.86, 24.6], [-2.94, 6.55, 22.3], [3.21, 15.99, 22.52], [2.08, 2.61, 22.18], [-5.02, 8.19, 21.7], [-7.04, 9.83, 21.07], [-2.95, 9.78, 21.05], [-2.52, 13.12, 33.49], [-5.92, 12.74, 33.49], [-2.07, 17.16, 32.3], [3.78, 5.33, 32.3], [-3.48, 15.05, 31.61], [-0.01, 15.7, 31.61], [-1.16, 12.77, 29.95], [-4.6, 12.21, 29.95], [4.69, 8.33, 29.04], [-3.14, 14.21, 29.04], [4.66, 5.86, 28.1], [-1.67, 16.2, 28.09], [-2.65, 13.18, 26.61], [-6.08, 12.68, 26.59], [-2.24, 17.02, 25.63], [3.65, 5.37, 25.67], [-3.71, 14.96, 24.69], [-0.11, 15.75, 24.88], [-0.74, 13.54, 22.85], [-5.04, 12.45, 21.68], [4.92, 8.57, 22.03], [-3.35, 14.49, 22.04], [4.24, 6.14, 21.58], [-0.01, 17.5, 20.04], [3.35, 11.16, 33.49], [-0.05, 10.78, 33.49], [3.8, 15.2, 32.3], [-0.13, 13.16, 32.3], [2.39, 13.09, 31.61], [5.86, 13.74, 31.61], [4.71, 10.81, 29.95], [1.27, 10.26, 29.95], [0.78, 16.16, 29.04], [2.73, 12.25, 29.04], [0.74, 13.69, 28.1], [4.2, 14.24, 28.09], [3.12, 11.36, 26.59], [-0.28, 10.74, 26.49], [3.71, 15.22, 25.58], [-0.21, 13.27, 25.66], [2.23, 13.23, 24.67], [5.67, 13.77, 24.69], [4.32, 10.65, 23.58], [0.95, 9.39, 23.07], [0.44, 16.41, 22.39], [1.74, 12.23, 22.26], [0.08, 11.77, 20.12], [4.38, 12.7, 21.57], [1.4, 5.29, 33.49], [-2.0, 4.91, 33.49], [1.85, 9.33, 32.3], [-2.09, 7.29, 32.3], [0.43, 7.22, 31.61], [3.9, 7.87, 31.61], [2.75, 4.94, 29.95], [-0.69, 4.38, 29.95], [-1.18, 10.29, 29.04], [0.78, 6.38, 29.04], [-1.21, 7.82, 28.1], [2.24, 8.37, 28.09], [1.26, 5.34, 26.71], [-2.26, 4.92, 26.58], [1.76, 9.27, 25.65], [-2.27, 7.4, 25.69], [0.17, 7.26, 25.02], [3.78, 7.85, 24.59], [2.33, 5.03, 23.35], [-0.61, 4.08, 23.09], [-1.06, 10.9, 22.41], [0.21, 6.61, 22.5], [0.12, 7.66, 20.1], [2.77, 9.69, 20.79]], "largest_force_eV_per_A": 0.078}, "notes_on_the_results": {"warnings": ["The joined cell has rearranged, moving an atom of Sb in PdSb₂ by 2.5 Å, and another search could end elsewhere.", "The crystals have begun to react or mix, and the values include that. These atoms have lost at least half of their shortest bonds to their own crystal, and are bonded to the other: 1 Sb of PdSb₂ (from Pd to Zr).", "In the joined cell, through much of the slab of PdSb₂, some distances between neighbours have changed by about 0.5 Å beyond any strain, so it may no longer have the structure that is named."]}, "run_times": ["structure search with the learned potential PET-MAD and D3 (252 atoms): 721 s on 16 vCPUs (AMD EPYC).", "r²SCAN+rVV10 relaxation of a slab in our DFT code, 3 runs (120 to 252 atoms): 215 to 1,911 s each on 16 vCPUs (AMD EPYC, Intel Xeon).", "r²SCAN+rVV10 single point of a slab in our DFT code, 3 runs (120 to 252 atoms): 67 to 512 s each on 16 vCPUs (AMD EPYC, Intel Xeon)."]}